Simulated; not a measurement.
{"formula": "SrRhPdGa2", "space_group": "I-4m2", "property": "relaxed structure and formation energy", "method": {"name": "r²SCAN", "program": "dft", "known_error": "On alloys and other crystals with few anions or none in our tests, it missed measured formation enthalpies by 0.05 eV per atom and volumes by 1.5% on average. Its competing phases and elements may have used any of our builds. Put on one zero, their energies agreed within 0.13 meV per atom in nine of ten, but about one magnetic run in fifty ended in another state."}, "notes": ["A learned potential took the relaxation's first steps, and DFT finished it. No distortion of lower symmetry was looked for, except any that an order of spins or orbitals brings, so the crystal may be unstable against one.", "The hull is built from a list of measured and predicted phases of these elements, in the same method. Most of those were relaxed by a learned potential and then loosely by DFT, which in a few left the potential's cell as it was.", "In our tests the cohesive energies of 22 transition metals missed by 0.4 eV per atom on average, and a compound carries its elements' errors in proportion.", "The states at the Fermi level are averaged over about 0.1 eV.", "Our list of phases has no other structure of this formula, so none was compared."], "values": {"formation_energy_eV_per_atom": -0.75, "energy_above_hull_meV_per_atom": 20, "cohesive_energy_eV_per_atom": 4.15, "band_gap_eV": 0.0, "states_at_fermi_level_per_eV_per_atom": 0.38, "unenhanced_sommerfeld_coefficient_mJ_per_K2_per_mol_of_atoms": 0.9, "density_g_per_cm3": 7.42, "volume_Å3_per_atom": 19.54, "magnetic_order": "none", "dimensions_of_bonding": 3, "is_polar": false, "nearest_neighbours_Å": {"Pd–Ga": 2.48, "Rh–Ga": 2.48, "Sr–Ga": 3.32}, "neighbours": {"Sr": "8 Ga at 3.32 Å, 4 Rh at 3.44 Å and 4 Pd at 3.44 Å", "Rh": "4 Ga at 2.48 Å, 4 Pd at 3.01 Å and 4 Sr at 3.44 Å [distorted cuboctahedron]", "Pd": "4 Ga at 2.48 Å, 4 Rh at 3.01 Å and 4 Sr at 3.44 Å [distorted cuboctahedron]", "Ga": "2 Rh at 2.48 Å, 2 Pd at 2.48 Å, 1 Ga at 2.83 Å and 4 Sr at 3.32 Å"}, "lowest_mixture_of_other_formulas": [{"formula": "SrRh2Ga2", "space_group": "Fddd", "share_of_atoms": 0.5, "formation_energy_eV_per_atom": -0.768, "structure_is_from": "the Materials Project"}, {"formula": "SrPd3Ga2", "space_group": "P6/mmm", "share_of_atoms": 0.4, "formation_energy_eV_per_atom": -0.812, "structure_is_from": "OQMD"}, {"formula": "SrGa2", "space_group": "P6/mmm", "share_of_atoms": 0.1, "formation_energy_eV_per_atom": -0.602, "structure_is_from": "the Materials Project"}], "energy_above_that_mixture_meV_per_atom": 20}, "structure": {"cell": {"a": 4.252, "c": 10.811}, "sites": [["Sr", "2a", 0, 0, 0], ["Rh", "2c", 0, 0.5, 0.25], ["Pd", "2d", 0, 0.5, 0.75], ["Ga", "4e", 0, 0, 0.3689]], "relaxed_in": "r²SCAN", "before_relaxation": {"source": "a calculated one from the Alexandria database", "space_group": "I-4m2", "cell": {"a": 4.293, "c": 10.816}, "sites": [["Sr", "2a", 0, 0, 0], ["Rh", "2c", 0, 0.5, 0.25], ["Pd", "2d", 0, 0.5, 0.75], ["Ga", "4e", 0, 0, 0.3713]]}}, "notes_on_the_results": {"notes": ["The formation energy is relative to fcc Sr (ferromagnetic in r²SCAN, unlike the real metal; the moments lower that metal by about 8 meV per Sr atom), fcc Rh, fcc Pd (ferromagnetic in r²SCAN, unlike the real metal; the moments lower that metal by about 10 meV per Pd atom) and α-Ga.", "No lower state came from starting with parallel or opposed spins."]}, "run_times": {"relaxation_and_ground_state": ["The learned potential PET-MAD, first guess at the structure, which DFT may not use (5 atoms): 11 s on 4 vCPUs (AMD EPYC).", "r²SCAN single point, 10 runs: from 7 s (5 atoms, 128 k-points, spin-polarised) to 37 s (10 atoms, 200 k-points, spin-polarised, light settings) on 4 vCPUs (AMD EPYC), summing to 2.4 min.", "r²SCAN single point (10 atoms, 256 k-points, spin-polarised, light settings): 18 s on 16 vCPUs (AMD EPYC).", "r²SCAN relaxation (5 atoms, 400 k-points, 6 steps): 17 s on 4 vCPUs (AMD EPYC).", "r²SCAN single point with band energies (5 atoms, 512 k-points, bands at 187 k-points): 31 s on 4 vCPUs (AMD EPYC).", "Together these used 18 vCPU-minutes."]}}